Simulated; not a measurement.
{"formula": "CaMg6Al", "space_group": "Amm2", "property": "plasma frequency and Fermi velocity", "method": {"name": "r²SCAN", "program": "The DFT code and BoltzTraP2 26.3.1", "known_error": "In our tests on 28 metals, its plasma frequencies missed the measured ones by 13% in the median and were mostly too high, most of all in the magnets Fe and FeSn, at 1.7 and 2.6 times the measured."}, "notes": ["BoltzTraP2 interpolated the bands from 468 irreducible k-points. The sums over the Fermi surface are at 300 K, without spin–orbit coupling. The plasma frequency is Drude's, unscreened. All electrons are taken to have one mean free path λ, which isn't calculated. Correlations that make electrons heavier are left out."], "caution": "The crystal's structure or ground state is in some doubt; see the notes after the results.", "structure": {"cell": {"a": 4.844, "b": 7.694, "c": 10.221}, "sites": [["Ca", "2a", 0, 0, 0], ["Mg", "2a", 0, 0, 0.5649], ["Mg", "2b", 0.5, 0, 0.7578], ["Mg", "4d", 0, 0.2007, 0.2774], ["Mg", "4e", 0.5, 0.2082, 0.4844], ["Al", "2b", 0.5, 0, 0.2053]], "relaxed_in": "r²SCAN", "starting_structure": "a calculated one from the Alexandria database"}, "values": {"plasma_frequency_eV": 5.15, "rms_fermi_velocity_1e5_m_per_s": 7.33, "resistivity_times_mean_free_path_1e-16_ohm_m2": 14.3, "lowest_plasma_frequency_eV": 4.97, "highest_plasma_frequency_eV": 5.35, "resistivity_times_mean_free_path_along_best_axis_1e-16_ohm_m2": 13.1, "resistivity_times_mean_free_path_along_worst_axis_1e-16_ohm_m2": 15.0}, "ground_state": {"method": "r²SCAN", "program": "dft", "energy_above_hull_meV_per_atom": 96, "magnetic_order": "none"}, "notes_on_the_results": {"notes": ["The plasma frequency is 5.35 eV along a, 5.13 along c and 4.97 along b, with a root mean square of 5.15. On their own k-mesh, these sums have 0.45 states per eV and atom at the Fermi level.", "The resistivity times λ is 13.1 × 10⁻¹⁶ Ω m² along a, 14.9 along c and 15.0 along b, with a harmonic mean of 14.3.", "The remaining notes are on the crystal's structure and ground state.", "The crystal's relaxation moved far from the starting structure."]}, "run_times": {"this_property": ["r²SCAN single point with band energies (8 atoms, 240 k-points, bands at 75 k-points): 26 s on 4 vCPUs (Intel Xeon).", "r²SCAN single point with band energies, 4 runs (8 atoms, 240 k-points): from 9 s to 24 s (both of those: bands at 320 k-points) on 16 vCPUs, summing to 69 s.", "BoltzTraP2, band interpolation and Boltzmann transport, 3 runs (8 atoms, 6 bands): from 8 s (200 irreducible k-points) to 12 s (75 irreducible k-points) on 4 vCPUs (AMD EPYC), summing to 31 s.", "Together these used 22 vCPU-minutes."]}}